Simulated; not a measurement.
{"formula": "ZrS2", "space_group": "P-3m1", "property": "an insulator's onset of absorption, refractive index and limiting solar efficiency", "method": {"name": "an absorption spectrum, starting from the crystal as relaxed in r²SCAN+rVV10", "program": "dft", "settings": {"gap": "G0W0", "wavelength": 589, "thickness": 500}, "run_in": "r²SCAN+rVV10", "by_quantity": ["optical gap: r²SCAN+rVV10 with independent particles and G₀W₀'s gap, where absorption reaches 1 per μm; by direct transitions alone, 0.79 eV above the indirect gap", "band gap: G₀W₀ from r²SCAN", "birefringence: r²SCAN+rVV10 with independent particles and G₀W₀'s gap, at 589 nm; in size", "birefringence: r²SCAN+rVV10 with independent particles and G₀W₀'s gap, at long wavelengths; in size", "electronic permittivity: r²SCAN+rVV10 with independent particles and G₀W₀'s gap; a mean over directions", "refractive index: r²SCAN+rVV10 with independent particles and G₀W₀'s gap, at 589 nm; a mean over directions", "refractive index: r²SCAN+rVV10 with independent particles and G₀W₀'s gap, at long wavelengths; a mean over directions"], "in_general": "Direct transitions are summed as independent particles, usually on r²SCAN's bands, and all are moved by one shift, to the chosen method's least direct gap. Excitons, local fields, phonons and spin–orbit coupling are left out. Abbe numbers are typically a quarter too high, and absorption near the edge is often only half the measured. The DFT code gives the shifted dielectric function and the gap's transitions, from few k-points, since it interpolates by k·p theory. Our own scripts work out the absorption, indices, Kane energy and a film's limiting efficiency under NREL's ASTM G173 spectrum.", "caveats": ["A shift to G₀W₀'s gap, with no excitons to draw the absorption back down, tends to make the index and its dispersion too low, most where the gap is wide."]}, "notes": ["Local fields would lower the index and the absorption most for light polarised perpendicular to its layers.", "A shift to G₀W₀'s gap, with no excitons to draw the absorption back down, tends to make the index and its dispersion too low, most where the gap is wide. Our tests of the index and the Abbe number were with HSE06's gap."], "structure": {"cell": {"a": 3.674, "c": 5.86}, "sites": [["Zr", "1a", 0, 0, 0], ["S", "2d", "1/3", "2/3", 0.2462]], "relaxed_in": "r²SCAN+rVV10", "starting_structure": "a calculated one from the Materials Project"}, "values": {"photon_energy_at_which_absorption_reaches_1_per_μm_in_eV": "2.72 (by direct transitions alone, 0.79 eV above the indirect gap)", "height_of_the_onset_of_absorption_above_the_band_gap_in_eV": 0.79, "Kane_energy_of_the_transition_across_the_least_direct_gap_in_eV": 0.15, "spread_of_the_onset_of_absorption_between_polarisations_in_eV": 0.02, "absorption_coefficient_at_589_nm_in_per_μm": 0, "limiting_solar_efficiency_of_a_film_500_nm_thick_in_%": 5.8, "refractive_index_at_589_nm": 3.14, "refractive_index_at_589_nm_if_that_lies_below_the_direct_gap": 3.14, "long-wave_refractive_index_by_independent_particles": 2.79, "electronic_permittivity_by_independent_particles": 7.78, "birefringence_at_589_nm": 0.495, "birefringence_at_589_nm_if_that_lies_below_the_direct_gap": 0.495, "long-wave_birefringence_by_independent_particles": 0.371, "Abbe_number": null, "band_gap_by_G₀W₀_to_which_the_spectrum_is_moved_in_eV": 1.94}, "notes_on_the_results": {"notes": ["Optical spectrum by independent particles, in the DFT code with r²SCAN+rVV10, without excitons, local fields, phonons or spin–orbit coupling. Every transition is moved up by 0.81 eV, which makes the least direct gap the same as in G₀W₀ from r²SCAN, 2.61 eV. The band gap in G₀W₀ from r²SCAN is 1.94 eV, and without phonons nothing is absorbed between the two.", "The transition across r²SCAN+rVV10's least direct gap, at Γ, is weak: its Kane energy 2|p|²/m is 0.15 eV, as a mean over polarisations (0.22 across c and 0.00 along c). That is summed over the 2 transitions within about 0.03 eV of the lowest. The first one at that point whose mean Kane energy is 1 eV or more lies 0.19 eV higher.", "Averaged over polarisations, absorption reaches 1 per μm (10⁴ cm⁻¹) at 2.72 eV, which is 0.79 eV above the band gap of 1.94 eV, and 10 per μm at 2.81 eV. At 589 nm (2.10 eV) there is none.", "The polarisations' onsets lie close together: their spread, from where one reaches 1 per μm to where all do, is 0.02 eV.", "Up to 10 eV, the mean ε₂ has peaks of 15 at 3.6 eV and 11 at 6.6 eV.", "With the ions held, the mean permittivity is 7.78 in the static limit, for a long-wave index of 2.79 and a birefringence of 0.371. At 589 nm the mean refractive index is 3.14 (3.30 across c and 2.80 along c), with a birefringence of 0.495. The mean index rises by 0.4598 from 656 to 486 nm, for an Abbe number of 4.7, which doesn't count, since the crystal absorbs at or near those wavelengths.", "Sunlight (AM1.5G) offers 16.1 mA/cm² above the band gap of 1.94 eV, of which a film 500 nm thick on a mirror, with no reflection at its front, absorbs 4.0 by direct transitions. With only the radiative loss of a perfect absorber with that gap, the film's efficiency would be 5.8%."]}, "run_times": {"this_calculation": ["G₀W₀@r²SCAN quasiparticle energies with their ground state, 6 runs (3 atoms): from 5 s (9 k-points, 168 bands, 100 eV screening cutoff) to 4.9 min (240 k-points, 168 bands, 100 eV screening cutoff) on 4 vCPUs (Intel Xeon), summing to 11 min.", "r²SCAN+rVV10 single point with band energies (3 atoms, 144 k-points, bands at 48 k-points): 3 s on 4 vCPUs (AMD EPYC).", "r²SCAN+rVV10 single point with independent-particle optics, 2 runs (3 atoms, 288 k-points): 9 s (1 k-point for the optics, 11 empty bands) and 22 s (19 empty bands) on 4 vCPUs (Intel Xeon).", "Together these used 45 vCPU-minutes."]}}